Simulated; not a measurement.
{"material": "amorphous Ni₆₀Nb₃₁Mo₉", "nominal_atomic_percent": {"Mo": 9.0, "Nb": 31.0, "Ni": 60.0}, "how_its_cells_were_made": "The learned potential PET-MAD-S 1.6 cooled 6 melts of about 100 atoms (starting temperature 1800 to 2300 K) at 14 to 18 K/ps, with its pressure corrected to DFT's, to 45% of their starting temperature, and then to 300 K in a few ps. VASP, in r²SCAN at one k-point, without spin, then relaxed each glass's atoms and volume at 0 K. So fast a quench leaves more disorder than a real glass has, and the composition may really crystallise or unmix.", "cell": "Number 2 of 6. One cell's values scatter about the glass's.", "atoms_in_the_cell": {"Mo": 9, "Nb": 32, "Ni": 61}, "structure": {"method": "A learned potential's quench, relaxed in r²SCAN by VASP.", "cubic_cell_side_angstrom": 11.082, "positions_angstrom": {"Mo": [[9.32, 10.82, 3.31], [9.89, 8.19, 2.94], [4.03, 2.53, 9.37], [1.28, 6.71, 2.82], [4.92, 3.15, 6.85], [1.58, 10.86, 7.77], [10.81, 7.9, 0.66], [1.29, 5.87, 7.59], [8.16, 10.77, 10.11]], "Nb": [[5.22, 0.16, 10.65], [6.74, 2.23, 9.41], [7.38, 10.75, 5.82], [3.51, 8.23, 3.1], [4.6, 0.65, 7.39], [4.64, 1.29, 2.75], [1.33, 5.73, 10.76], [0.72, 10.12, 2.52], [3.53, 5.09, 8.55], [11.06, 6.38, 5.14], [10.88, 1.78, 3.96], [5.58, 5.05, 1.27], [3.95, 5.44, 3.89], [2.33, 8.23, 9.43], [0.32, 1.36, 0.78], [6.2, 8.56, 9.36], [8.07, 6.69, 1.78], [6.8, 8.49, 3.7], [1.31, 2.95, 9.41], [1.47, 4.0, 3.95], [2.28, 2.38, 6.77], [9.33, 2.93, 7.79], [10.45, 10.24, 5.89], [7.27, 4.02, 5.24], [10.5, 9.49, 8.76], [7.3, 9.37, 1.08], [8.47, 6.47, 8.63], [3.11, 9.38, 6.03], [10.42, 5.17, 2.18], [2.91, 10.61, 0.9], [7.14, 7.1, 6.28], [7.52, 1.34, 1.25]], "Ni": [[1.39, 3.71, 1.37], [5.92, 1.65, 4.93], [4.04, 9.77, 8.79], [2.13, 8.16, 0.82], [0.83, 10.06, 10.77], [5.08, 9.99, 2.14], [1.4, 0.24, 5.08], [5.13, 10.18, 4.7], [1.12, 8.27, 7.09], [4.86, 7.68, 5.17], [5.49, 7.44, 1.69], [10.88, 0.83, 9.39], [9.91, 7.62, 6.95], [6.26, 5.99, 3.8], [1.13, 8.75, 4.56], [6.86, 0.0, 3.27], [5.13, 5.51, 6.22], [0.26, 3.92, 6.39], [8.65, 6.28, 4.35], [10.96, 7.18, 9.2], [3.42, 4.29, 10.99], [8.77, 8.28, 10.31], [2.78, 4.68, 6.05], [2.99, 10.53, 3.53], [0.01, 1.45, 6.88], [7.67, 3.78, 0.63], [8.0, 4.46, 2.85], [9.57, 2.69, 1.95], [8.82, 8.63, 5.11], [3.31, 6.18, 1.45], [9.75, 10.18, 0.8], [5.61, 9.1, 6.95], [8.36, 4.24, 9.66], [9.1, 2.03, 10.49], [3.86, 3.07, 4.53], [2.07, 1.63, 2.86], [4.34, 6.59, 10.4], [6.65, 10.86, 8.28], [3.57, 3.63, 2.21], [5.38, 2.65, 0.59], [2.92, 1.97, 0.53], [5.8, 6.37, 8.4], [9.21, 5.22, 6.57], [2.6, 0.53, 9.71], [2.48, 6.94, 5.36], [4.46, 8.81, 0.11], [3.59, 0.9, 5.22], [8.96, 0.42, 7.8], [7.03, 4.4, 7.67], [5.87, 3.43, 3.11], [10.52, 3.79, 11.02], [9.06, 1.59, 5.61], [9.74, 3.95, 4.48], [6.92, 6.52, 10.68], [7.95, 2.12, 3.64], [3.74, 7.4, 7.52], [7.13, 1.91, 6.99], [10.59, 4.81, 8.82], [9.56, 5.95, 10.86], [5.74, 4.47, 9.87], [8.16, 9.09, 7.72]]}}, "density": {"method": "The volume that VASP's r²SCAN gave after the learned potential's quench.", "known_error": "Against 31 measured amorphous metals it was 3% high on average, and its root-mean-square error in a change was 9%.", "g_per_cm3": 9.05}, "resistivity": {"method": "Calculated by the Kubo–Greenwood formula, in r²SCAN without spin, by our plane-wave PAW DFT code, at 500 eV on a shifted 3×3×3 mesh. The formula's delta function is broadened to a half-width of 0.1 eV at 1/e of its height. The conductivity is averaged over the axes. The structure is VASP's relaxed one, with no thermal motion, so the temperature enters only by the Fermi function. Spin–orbit coupling, localisation beyond the cell, and a real sample's impurities, voids and surfaces are left out.", "known_error": "It narrowly missed our bar on 93 measured amorphous metals with under 40% of Mn, Fe and Co. It was about 10% low on average, and the root-mean-square error of the logarithm was 26% (32% among films), against 53% for one constant. By a split made afterwards, the 71 that are based on transition metals give 21% against 28%, with 83% of clearly different pairs in the right order, where our bar is 85%. All ten that measure over 300 µΩ cm came out at 0.4 to 0.7 of that. Only one of the 93 held nitrogen, and none was a boride or phosphide of an early transition metal.", "at_300_k_microohm_cm": 143.0, "at_other_broadenings_microohm_cm": {"0.05 eV": 148.0, "0.2 eV": 142.0, "0.4 eV": 139.0}, "notes_on_the_results": {"cautions": ["Among the checked alloys that were calculated at 100 to 200 µΩ cm, one constant did as well as this method (22%), so a small difference from another such alloy may not be real."]}}, "density_of_states": {"method": "Our sums over the same levels, in r²SCAN without spin, by our plane-wave PAW DFT code, each broadened by exp(−x²/s²) with s = 0.15 eV, and counting both spins.", "known_error": "It wasn't checked against measurements. A measured Sommerfeld coefficient is larger than the bare one, by the electrons' coupling to vibrations and spins.", "at_the_fermi_level_per_ev_and_atom": 0.86}, "run_times": ["r²SCAN ground state and Kubo–Greenwood sums in our DFT code (102 atoms): 308 s on 16 vCPUs (AMD EPYC)."]}